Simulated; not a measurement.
{"fragment": "Mo(N(CH3)2)2", "formula": "MoC4H12N2", "face": "tetragonal MoSi₂(112)", "about": "Part of a network of reactions for the thermal atomic layer deposition of MoSi2 on itself. The slab was cut from the crystal at rev-vdW-DF2's lattice (a = 3.215, c = 7.867 Å), and is 8.3 Å thick, with its lowest 57% of atoms held and Si outermost. In rev-vdW-DF2 it had the lowest surface energy of 19 endings of 9 low-index faces that aren't polar, each in its smallest cell, at chemical potentials midway between those of the film's equilibria with its two neighbouring solids. In rev-vdW-DF2's tests of this slab with Cl, CO and an adatom, a finer k-mesh than the energies' moved an energy of adsorption by up to 0.02 eV (1.8%), a wider cell (where the site was the same) by 0.03 eV (2.3%), and more held layers by 0.09 eV (7.4%), where the percentages are of those energies' mean size. Its outer atoms shift off their symmetric places, in patterns that lie within 0.02 eV a cell of one another. The film is taken to be this form of the crystal, though it may grow in another, or be amorphous.", "method": "Plane-wave PAW DFT. rev-vdW-DF2 made the structures and vibrations, from starts that learned potentials proposed, and r²SCAN+rVV10, optB88-vdW and RPBE are single points on those structures. optB88-vdW is close kin to rev-vdW-DF2, so their agreement shows little, and RPBE has no dispersion, so it binds large fragments too weakly. A star marks what is adsorbed. Each fragment is alone in its cell on a clean face, where a film that grows is crowded and rough. Energies are electronic, with no zero-point energy unless they say so. The slab is Mo24Si60, with its lowest 48 atoms held, in a cell of 1.24 nm² by 25 Å, with a dipole correction. Its k-mesh is 2×2 shifted for structures and 3×3 for energies, which are extrapolated from a Gaussian smearing of 0.2 eV. Each energy had a search for lower electronic states. rev-vdW-DF2's also tested for a magnet, and the other methods have spin only where it found one. Free molecules and solids were relaxed in rev-vdW-DF2 too, in cells and meshes of their own, and each method has one cutoff for them and the slab. Atoms count as bonded within 1.22 times the sum of their covalent radii plus 0.1 Å, and hollows of different stacking aren't told apart. Wavenumbers are with the slab held still, so by the reduced mass the stretch of a bond to one of its atoms is too low, by up to about half where that atom is much the lighter.", "search": "The learned potential PET-MAD relaxed 112 starts, which were made by docking it at random sites. It then tried 96 changes to the lowest. Another learned potential relaxed 144 more starts. DFT relaxed 2 of the proposed structures.", "known_errors": ["Against 9 binding energies of H, O and small molecules on Ru, Rh and Ir, derived from measurements, the mean absolute error was 0.33 eV (29% of the mean size) in rev-vdW-DF2, 0.49 (43%) in r²SCAN+rVV10, 0.33 (29%) in optB88-vdW and 0.29 (25%) in RPBE. In rev-vdW-DF2, all of them were too strong. RPBE's error is mostly that of NH₃ and two alkanes, which it binds too weakly or not at all. In rev-vdW-DF2, 7 differences between them of over 0.2 eV (0.61 on average) were 25% off, and 100% had the right sign. So rev-vdW-DF2 missed our pass mark (0.2 eV and 25%, with differences under 50% off and 85% right in sign). Trends between faces are barely tested. No measured case had a halogen, a precursor or a large ligand, or was on Mo or a compound.", "In all 26 whole reactions that were checked against tabulated enthalpies (of metal halides, carbonyls and RuO₄), all four methods put the way from the gaseous precursor to the film too far uphill, by a mean 1.6 to 1.9 eV a molecule (47% to 57% of the mean size). Their spread doesn't show this error, and how it's shared among the steps is unknown.", "A random 75 early fragments were searched again, about three times as hard and from another seed. In rev-vdW-DF2 that found a state over 0.1 eV lower (3% of a mean formation energy) in 6 of them, by at most 0.8 eV. The larger ones among them had had about 50 to 65 starts on PET-MAD, where later ones have 112."], "first_starts_that_became_something_else_on_PET-MAD": {"Mo(N(CH3)2)* + N(CH3)2*": 10}, "formation_energy_eV": {"reaction": "Mo(solid) + 4 CH4(g) + 2 NH3(g) → Mo(N(CH3)2)2* + 5 H2(g)", "rev-vdW-DF2": 1.38, "r²SCAN+rVV10": 1.56, "optB88-vdW": 1.25, "RPBE": 3.37, "range": "2.12 eV, 112% of their mean size (0.31 eV without RPBE)", "signs": "agree"}, "in_rev-vdW-DF2": {"bonded": "Mo to 2 Mo and 5 Si; N to 1 Si (×2)", "bonds_to_the_slab_Å": {"Mo1–Si(s)": [2.47, 2.48, 2.48, 2.49, 2.49], "Mo1–Mo(s)": [3.22, 3.23], "N6–Si(s)": [1.85], "N15–Si(s)": [1.85]}, "own_bonds_Å": {"Mo1–N6": 2.35, "C2–N6": 1.47, "N6–C7": 1.47, "Mo1–N15": 2.34, "C11–N15": 1.47, "N15–C16": 1.47}, "bader_charge_e": -1.07, "bader_charges_e": {"Mo1": 0.32, "C2": 0.3, "N6": -1.35, "C7": 0.32, "C11": 0.32, "N15": -1.35, "C16": 0.3}, "work_function_eV": {"clean": 4.58, "with_it": 3.63}, "d_band_centre_of_the_bonded_atoms_when_clean_eV": -0.28, "largest_move_of_a_slab_atom_Å": 0.28, "poses_and_their_eV_above_it_on_the_structures_mesh": [["Mo to 2 Mo and 5 Si; N to 1 Si (×2)", 0.0], ["Mo to 2 Mo and 5 Si; N to 1 Si", 0.55]], "structure_Å": "Mo1 0.00 0.00 0.72; C2 1.94 -1.66 2.69; H3 2.66 -1.11 2.08; H4 2.39 -2.62 2.99; H5 1.71 -1.08 3.60; N6 0.70 -1.89 1.92; C7 -0.24 -2.71 2.70; H8 0.22 -3.68 2.96; H9 -0.50 -2.19 3.64; H10 -1.15 -2.91 2.12; C11 -2.69 -0.24 2.72; H12 -2.16 -0.50 3.65; H13 -2.89 -1.15 2.14; H14 -3.66 0.22 2.98; N15 -1.88 0.70 1.93; C16 -1.66 1.94 2.69; H17 -1.07 1.72 3.60; H18 -2.62 2.39 3.00; H19 -1.11 2.67 2.08; Si(s) 0.06 0.08 -1.76; Mo(s) -0.75 2.52 -1.16; Mo(s) 2.51 -0.72 -1.16; Si(s) 1.59 1.58 -0.33; Si(s) -1.53 -1.52 -0.52; Si(s) -2.24 0.88 0.13; Si(s) 0.88 -2.25 0.12"}, "run_times": ["a search for a fragment's poses with the learned potential PET-MAD (103 atoms): 1,086 s on 16 vCPUs (AMD EPYC).", "relaxations with a learned potential, and not DFT (103 atoms): 29 s on one shared H100.", "rev-vdW-DF2 relaxation of a slab, 3 runs (84 to 103 atoms): 23 to 235 s each on 16 vCPUs (AMD EPYC).", "rev-vdW-DF2 single point on a slab, with a search for lower electronic states, 3 runs (84 to 103 atoms): 16 to 306 s each on 16 vCPUs (AMD EPYC).", "r²SCAN+rVV10 single point on a slab, with a search for lower electronic states, 2 runs (84 to 103 atoms): 92 to 114 s each on 16 vCPUs (AMD EPYC).", "optB88-vdW single point on a slab, with a search for lower electronic states, 2 runs (84 to 103 atoms): 29 to 70 s each on 16 vCPUs (AMD EPYC).", "RPBE single point on a slab, with a search for lower electronic states, 2 runs (84 to 103 atoms): 38 to 41 s each on 16 vCPUs (AMD EPYC).", "rev-vdW-DF2 force constants of an adsorbate by finite differences in the DFT code, 4 runs (103 atoms): 401 to 597 s each on 16 vCPUs (AMD EPYC)."]}